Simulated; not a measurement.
{"material": "amorphous Sr₀.₈Ga₀.₂O₁.₁ on 4H-SiC", "family": "amorphous insulators on GaN and silicon carbide", "design": {"channel": "4H-SiC", "host": "Sr", "guest": "Ga", "share": 0.2, "nitrogen": 0}, "what": "one periodic stack of amorphous Sr₀.₈Ga₀.₂O₁.₁ and 4H-SiC(0001), with two interfaces", "formula": "Ga10Sr40C120H24O67Si120", "method": "Quenched from the melt with the learned potential PET-MAD, and partly relaxed in r²SCAN with the channel's inner planes held. The barriers use this stack's line-up, HSE06 edges for the channel, and dielectric-dependent PBE0 edges for the vibrating glass. The channel is two mirrored halves, whose backs are capped with hydrogen and face each other across a gap.", "check_against_measurements": {"summary": "Barriers for holes were compared with 18 photoemission values from three groups, mostly of simple oxides on GaN. A change of insulator within one group's values was 0.63 eV off, against 1.03 eV for predicting no change, but among the metal oxides alone it was hardly better than predicting no change. Barriers for electrons failed the same check (1.6 eV off, no better than no change), and oxynitrides, the interface's own dipole and the other properties are unchecked.", "properties": {"barrier for holes": {"bar": "missed, with an error in a change of 0.63 eV, where 0.5 was allowed and predicting no change gives 1.03", "least_change_taken_as_resolved": "0.65 eV"}}, "failed": {"barrier for electrons": "an error in a change of 1.63 eV, against a bar of 0.50 and 1.60 for predicting no change"}}, "known_limit": "Against 12 measured cases on GaN and SiC, ten of this method's conduction edges were within about 0.8 eV, as often high as low. MgO's was about 3 eV too low, and that of an oxide of Al and Ti 1.5 eV too high. So a change in the barrier for electrons between insulators was no better than predicting none.", "caveats": ["By our own rule, a cell is partly crystallised if its cations' strongest Bragg peak is over half a perfect crystal's. Glassy ones have 0.15 to 0.4 of it, and some lie between.", "The hybrid's gaps of these glasses can miss those of real films by about 2 eV either way. Silica's is 9.9 eV against a measured 8.9 (Afanas'ev and Stesmans, 2000), and MgO's barriers on GaN are 2.3 eV for holes and 0.1 for electrons, against a measured 1.2 and 2.8 (Supardan and colleagues, 2019)."], "quench_ps": 13.8, "partly_crystallised": false, "strongest_bragg_peak_of_the_cations": 0.21, "barriers_ev": {"electrons": -1.529, "holes": 3.19}, "r2scan_gap_at_one_k_point_ev": 0.177, "largest_force_left_ev_angstrom": 0.131, "structure_from_learned_potential": {"lattice_angstrom": [[9.228, 5.328, 0.0], [-9.228, 5.328, 0.0], [0.0, 0.0, 51.284]], "sites_fractional": [["Si", 0.9996, 0.4976, 0.5342], ["Si", 0.1664, 0.8339, 0.5348], ["Si", 0.0019, 0.0049, 0.5366], ["Si", 0.1726, 0.3363, 0.5338], ["Si", 0.3352, 0.671, 0.5341], ["Si", 0.3314, 0.1642, 0.535], ["Si", 0.5029, 0.5038, 0.5256], ["Si", 0.6637, 0.8336, 0.5357], ["Si", 0.4993, 0.0004, 0.5356], ["Si", 0.6683, 0.3374, 0.5366], ["Si", 0.8365, 0.6691, 0.5359], ["Si", 0.8303, 0.1686, 0.5347], ["C", 0.1666, 0.6666, 0.5221], ["C", 0.3327, 0.9995, 0.5223], ["C", 0.1677, 0.1675, 0.522], ["C", 0.3363, 0.5057, 0.521], ["C", 0.5003, 0.8347, 0.522], ["C", 0.5001, 0.334, 0.5224], ["C", 0.6709, 0.6703, 0.5219], ["C", 0.8322, 0.0, 0.5232], ["C", 0.6638, 0.1697, 0.5225], ["C", 0.834, 0.5013, 0.5227], ["C", 0.0007, 0.8363, 0.523], ["C", 0.0024, 0.3336, 0.522], ["Si", 0.1665, 0.6671, 0.4854], ["Si", 0.3328, 0.9995, 0.4857], ["Si", 0.1658, 0.1656, 0.4856], ["Si", 0.3328, 0.5011, 0.4841], ["Si", 0.5003, 0.8344, 0.4855], ["Si", 0.5001, 0.3321, 0.4848], ["Si", 0.6687, 0.6686, 0.4846], ["Si", 0.8332, 0.0002, 0.4861], ["Si", 0.6662, 0.1673, 0.4859], ["Si", 0.8337, 0.4999, 0.4858], ["Si", 0.0004, 0.8342, 0.486], ["Si", 0.9998, 0.3328, 0.4855], ["C", 0.1667, 0.5, 0.4731], ["C", 0.3333, 0.8333, 0.4731], ["C", 0.1667, 1.0, 0.4731], ["C", 0.3333, 0.3333, 0.4731], ["C", 0.5, 0.6667, 0.4731], ["C", 0.5, 0.1667, 0.4731], ["C", 0.6667, 0.5, 0.4731], ["C", 0.8333, 0.8333, 0.4731], ["C", 0.6667, 1.0, 0.4731], ["C", 0.8333, 0.3333, 0.4731], ["C", 0.0, 0.6667, 0.4731], ["C", 0.0, 0.1667, 0.4731], ["Si", 0.1667, 0.5, 0.4362], ["Si", 0.3333, 0.8333, 0.4362], ["Si", 0.1667, 1.0, 0.4362], ["Si", 0.3333, 0.3333, 0.4362], ["Si", 0.5, 0.6667, 0.4362], ["Si", 0.5, 0.1667, 0.4362], ["Si", 0.6667, 0.5, 0.4362], ["Si", 0.8333, 0.8333, 0.4362], ["Si", 0.6667, 1.0, 0.4362], ["Si", 0.8333, 0.3333, 0.4362], ["Si", 0.0, 0.6667, 0.4362], ["Si", 0.0, 0.1667, 0.4362], ["C", 0.1667, 0.6667, 0.4239], ["C", 0.3333, 0.0, 0.4239], ["C", 0.1667, 0.1667, 0.4239], ["C", 0.3333, 0.5, 0.4239], ["C", 0.5, 0.8333, 0.4239], ["C", 0.5, 0.3333, 0.4239], ["C", 0.6667, 0.6667, 0.4239], ["C", 0.8333, 0.0, 0.4239], ["C", 0.6667, 0.1667, 0.4239], ["C", 0.8333, 0.5, 0.4239], ["C", 0.0, 0.8333, 0.4239], ["C", 0.0, 0.3333, 0.4239], ["Si", 0.1667, 0.6667, 0.3871], ["Si", 0.3333, 0.0, 0.3871], ["Si", 0.1667, 0.1667, 0.3871], ["Si", 0.3333, 0.5, 0.3871], ["Si", 0.5, 0.8333, 0.3871], ["Si", 0.5, 0.3333, 0.3871], ["Si", 0.6667, 0.6667, 0.3871], ["Si", 0.8333, 0.0, 0.3871], ["Si", 0.6667, 0.1667, 0.3871], ["Si", 0.8333, 0.5, 0.3871], ["Si", 0.0, 0.8333, 0.3871], ["Si", 0.0, 0.3333, 0.3871], ["C", 1.0, 0.5, 0.3749], ["C", 0.1667, 0.8333, 0.3749], ["C", 0.0, 0.0, 0.3749], ["C", 0.1667, 0.3333, 0.3749], ["C", 0.3333, 0.6667, 0.3749], ["C", 0.3333, 0.1667, 0.3749], ["C", 0.5, 0.5, 0.3749], ["C", 0.6667, 0.8333, 0.3749], ["C", 0.5, 1.0, 0.3749], ["C", 0.6667, 0.3333, 0.3749], ["C", 0.8333, 0.6667, 0.3749], ["C", 0.8333, 0.1667, 0.3749], ["Si", 1.0, 0.5, 0.338], ["Si", 0.1667, 0.8333, 0.338], ["Si", 0.0, 0.0, 0.338], ["Si", 0.1667, 0.3333, 0.338], ["Si", 0.3333, 0.6667, 0.338], ["Si", 0.3333, 0.1667, 0.338], ["Si", 0.5, 0.5, 0.338], ["Si", 0.6667, 0.8333, 0.338], ["Si", 0.5, 1.0, 0.338], ["Si", 0.6667, 0.3333, 0.338], ["Si", 0.8333, 0.6667, 0.338], ["Si", 0.8333, 0.1667, 0.338], ["C", 0.1667, 0.6667, 0.3257], ["C", 0.3333, 0.0, 0.3257], ["C", 0.1667, 0.1667, 0.3257], ["C", 0.3333, 0.5, 0.3257], ["C", 0.5, 0.8333, 0.3257], ["C", 0.5, 0.3333, 0.3257], ["C", 0.6667, 0.6667, 0.3257], ["C", 0.8333, 0.0, 0.3257], ["C", 0.6667, 0.1667, 0.3257], ["C", 0.8333, 0.5, 0.3257], ["C", 0.0, 0.8333, 0.3257], ["C", 0.0, 0.3333, 0.3257], ["H", 0.1667, 0.6667, 0.3048], ["H", 0.3333, 0.0, 0.3048], ["H", 0.1667, 0.1667, 0.3048], ["H", 0.3333, 0.5, 0.3048], ["H", 0.5, 0.8333, 0.3048], ["H", 0.5, 0.3333, 0.3048], ["H", 0.6667, 0.6667, 0.3048], ["H", 0.8333, 0.0, 0.3048], ["H", 0.6667, 0.1667, 0.3048], ["H", 0.8333, 0.5, 0.3048], ["H", 0.0, 0.8333, 0.3048], ["H", 0.0, 0.3333, 0.3048], ["Si", 0.0029, 0.5116, 0.999], ["Si", 0.1783, 0.8419, 0.9993], ["Si", 0.0016, 0.9973, 0.9979], ["Si", 0.1633, 0.3347, 0.9994], ["Si", 0.3306, 0.6687, 0.0023], ["Si", 0.3368, 0.1704, 0.9991], ["Si", 0.4968, 0.5005, 0.9995], ["Si", 0.661, 0.8306, 0.9986], ["Si", 0.5036, 0.0071, 0.9999], ["Si", 0.6728, 0.339, 0.9979], ["Si", 0.8294, 0.6672, 0.9997], ["Si", 0.8325, 0.1622, 0.9983], ["C", 0.1675, 0.6715, 0.0133], ["C", 0.3382, 0.0073, 0.0129], ["C", 0.166, 0.1682, 0.011], ["C", 0.3306, 0.4989, 0.0125], ["C", 0.4996, 0.8365, 0.0124], ["C", 0.5036, 0.3372, 0.0113], ["C", 0.6625, 0.6666, 0.0121], ["C", 0.8331, 0.9966, 0.0111], ["C", 0.6714, 0.1717, 0.0117], ["C", 0.834, 0.5033, 0.0122], ["C", 0.0028, 0.8337, 0.0113], ["C", 0.9983, 0.3363, 0.0108], ["Si", 0.1662, 0.6676, 0.0493], ["Si", 0.3342, 0.0013, 0.049], ["Si", 0.1662, 0.1666, 0.0484], ["Si", 0.3327, 0.4992, 0.0492], ["Si", 0.5004, 0.8344, 0.049], ["Si", 0.5012, 0.334, 0.0484], ["Si", 0.6658, 0.6666, 0.0488], ["Si", 0.8333, 0.9991, 0.0482], ["Si", 0.6678, 0.168, 0.0485], ["Si", 0.8333, 0.5002, 0.0487], ["Si", 0.0006, 0.8335, 0.0483], ["Si", 0.9994, 0.3337, 0.0482], ["C", 0.1667, 0.5, 0.0613], ["C", 0.3333, 0.8333, 0.0613], ["C", 0.1667, 1.0, 0.0613], ["C", 0.3333, 0.3333, 0.0613], ["C", 0.5, 0.6667, 0.0613], ["C", 0.5, 0.1667, 0.0613], ["C", 0.6667, 0.5, 0.0613], ["C", 0.8333, 0.8333, 0.0613], ["C", 0.6667, 1.0, 0.0613], ["C", 0.8333, 0.3333, 0.0613], ["C", 0.0, 0.6667, 0.0613], ["C", 0.0, 0.1667, 0.0613], ["Si", 0.1667, 0.5, 0.0982], ["Si", 0.3333, 0.8333, 0.0982], ["Si", 0.1667, 1.0, 0.0982], ["Si", 0.3333, 0.3333, 0.0982], ["Si", 0.5, 0.6667, 0.0982], ["Si", 0.5, 0.1667, 0.0982], ["Si", 0.6667, 0.5, 0.0982], ["Si", 0.8333, 0.8333, 0.0982], ["Si", 0.6667, 1.0, 0.0982], ["Si", 0.8333, 0.3333, 0.0982], ["Si", 0.0, 0.6667, 0.0982], ["Si", 0.0, 0.1667, 0.0982], ["C", 0.1667, 0.6667, 0.1105], ["C", 0.3333, 0.0, 0.1105], ["C", 0.1667, 0.1667, 0.1105], ["C", 0.3333, 0.5, 0.1105], ["C", 0.5, 0.8333, 0.1105], ["C", 0.5, 0.3333, 0.1105], ["C", 0.6667, 0.6667, 0.1105], ["C", 0.8333, 0.0, 0.1105], ["C", 0.6667, 0.1667, 0.1105], ["C", 0.8333, 0.5, 0.1105], ["C", 0.0, 0.8333, 0.1105], ["C", 0.0, 0.3333, 0.1105], ["Si", 0.1667, 0.6667, 0.1473], ["Si", 0.3333, 0.0, 0.1473], ["Si", 0.1667, 0.1667, 0.1473], ["Si", 0.3333, 0.5, 0.1473], ["Si", 0.5, 0.8333, 0.1473], ["Si", 0.5, 0.3333, 0.1473], ["Si", 0.6667, 0.6667, 0.1473], ["Si", 0.8333, 0.0, 0.1473], ["Si", 0.6667, 0.1667, 0.1473], ["Si", 0.8333, 0.5, 0.1473], ["Si", 0.0, 0.8333, 0.1473], ["Si", 0.0, 0.3333, 0.1473], ["C", 1.0, 0.5, 0.1595], ["C", 0.1667, 0.8333, 0.1595], ["C", 0.0, 0.0, 0.1595], ["C", 0.1667, 0.3333, 0.1595], ["C", 0.3333, 0.6667, 0.1595], ["C", 0.3333, 0.1667, 0.1595], ["C", 0.5, 0.5, 0.1595], ["C", 0.6667, 0.8333, 0.1595], ["C", 0.5, 1.0, 0.1595], ["C", 0.6667, 0.3333, 0.1595], ["C", 0.8333, 0.6667, 0.1595], ["C", 0.8333, 0.1667, 0.1595], ["Si", 1.0, 0.5, 0.1964], ["Si", 0.1667, 0.8333, 0.1964], ["Si", 0.0, 0.0, 0.1964], ["Si", 0.1667, 0.3333, 0.1964], ["Si", 0.3333, 0.6667, 0.1964], ["Si", 0.3333, 0.1667, 0.1964], ["Si", 0.5, 0.5, 0.1964], ["Si", 0.6667, 0.8333, 0.1964], ["Si", 0.5, 1.0, 0.1964], ["Si", 0.6667, 0.3333, 0.1964], ["Si", 0.8333, 0.6667, 0.1964], ["Si", 0.8333, 0.1667, 0.1964], ["C", 0.1667, 0.6667, 0.2087], ["C", 0.3333, 0.0, 0.2087], ["C", 0.1667, 0.1667, 0.2087], ["C", 0.3333, 0.5, 0.2087], ["C", 0.5, 0.8333, 0.2087], ["C", 0.5, 0.3333, 0.2087], ["C", 0.6667, 0.6667, 0.2087], ["C", 0.8333, 0.0, 0.2087], ["C", 0.6667, 0.1667, 0.2087], ["C", 0.8333, 0.5, 0.2087], ["C", 0.0, 0.8333, 0.2087], ["C", 0.0, 0.3333, 0.2087], ["H", 0.1667, 0.6667, 0.2295], ["H", 0.3333, 0.0, 0.2295], ["H", 0.1667, 0.1667, 0.2295], ["H", 0.3333, 0.5, 0.2295], ["H", 0.5, 0.8333, 0.2295], ["H", 0.5, 0.3333, 0.2295], ["H", 0.6667, 0.6667, 0.2295], ["H", 0.8333, 0.0, 0.2295], ["H", 0.6667, 0.1667, 0.2295], ["H", 0.8333, 0.5, 0.2295], ["H", 0.0, 0.8333, 0.2295], ["H", 0.0, 0.3333, 0.2295], ["O", 0.5847, 0.5059, 0.6238], ["O", 0.2494, 0.2465, 0.7864], ["Sr", 0.4222, 0.3919, 0.587], ["O", 0.516, 0.0092, 0.792], ["Sr", 0.6138, 0.4151, 0.7108], ["O", 0.1327, 0.6412, 0.6156], ["O", 0.51, 0.8263, 0.7367], ["Ga", 0.9323, 0.7534, 0.7338], ["O", 0.6635, 0.3515, 0.5681], ["O", 0.3111, 0.9979, 0.7548], ["Sr", 0.1883, 0.1767, 0.9382], ["O", 0.0284, 0.8884, 0.6385], ["O", 0.7275, 0.2116, 0.8559], ["O", 0.5733, 0.6113, 0.7829], ["Sr", 0.8629, 0.8037, 0.8678], ["O", 0.3851, 0.4228, 0.7186], ["O", 0.4246, 0.976, 0.627], ["Sr", 0.3384, 0.3909, 0.6536], ["O", 0.3834, 0.3037, 0.9058], ["Ga", 0.7031, 0.5847, 0.7644], ["Sr", 0.9656, 0.08, 0.6495], ["O", 0.5352, 0.0043, 0.9011], ["O", 0.1659, 0.3453, 0.966], ["Sr", 0.0858, 0.9807, 0.7781], ["Sr", 0.5624, 0.6227, 0.83], ["O", 0.7303, 0.8954, 0.8309], ["Ga", 0.2229, 0.4224, 0.7045], ["O", 0.0714, 0.754, 0.8563], ["O", 0.1252, 0.2495, 0.6851], ["Sr", 0.8291, 0.8469, 0.5975], ["O", 0.8459, 0.764, 0.912], ["O", 0.8124, 0.6636, 0.9684], ["O", 0.1083, 0.431, 0.7305], ["O", 0.373, 0.6949, 0.8513], ["Sr", 0.5655, 0.0682, 0.7364], ["O", 0.0093, 0.5352, 0.9677], ["O", 0.2069, 0.8565, 0.9684], ["Sr", 0.9037, 0.3419, 0.9409], ["O", 0.7285, 0.3294, 0.9059], ["O", 0.7487, 0.2708, 0.7073], ["Sr", 0.2195, 0.0153, 0.602], ["O", 0.7852, 0.0322, 0.6168], ["O", 0.6425, 0.8184, 0.9669], ["O", 0.359, 0.0179, 0.854], ["Sr", 0.3135, 0.4541, 0.8796], ["O", 0.7845, 0.9303, 0.6833], ["Ga", 0.1809, 0.9358, 0.8388], ["O", 0.3596, 0.9575, 0.6932], ["O", 0.8008, 0.1225, 0.7562], ["Sr", 0.4983, 0.833, 0.5995], ["O", 0.8263, 0.1802, 0.5655], ["Sr", 0.266, 0.1051, 0.7093], ["Sr", 0.657, 0.8897, 0.7772], ["Sr", 0.5491, 0.9669, 0.8377], ["O", 0.3422, 0.1696, 0.5661], ["O", 0.0227, 0.9507, 0.7274], ["O", 0.3308, 0.5753, 0.9192], ["Sr", 0.0202, 0.2407, 0.5932], ["Sr", 0.9122, 0.1062, 0.7171], ["O", 0.4772, 0.4982, 0.9669], ["Ga", 0.716, 0.1576, 0.8918], ["Sr", 0.4715, 0.2303, 0.7919], ["O", 0.1968, 0.8763, 0.8057], ["O", 0.7638, 0.5455, 0.6734], ["Sr", 0.1762, 0.6181, 0.8217], ["O", 0.1232, 0.3589, 0.832], ["O", 0.2062, 0.3597, 0.5643], ["O", 0.683, 0.348, 0.9658], ["O", 0.0096, 0.9924, 0.9659], ["Sr", 0.9288, 0.4541, 0.6814], ["O", 0.9038, 0.7108, 0.7693], ["Sr", 0.5712, 0.1071, 0.6653], ["Sr", 0.3042, 0.8158, 0.8825], ["Sr", 0.2539, 0.7368, 0.724], ["O", 0.1648, 0.8215, 0.5669], ["O", 0.5124, 0.0172, 0.9686], ["O", 0.287, 0.5878, 0.6835], ["Sr", 0.6547, 0.1629, 0.5978], ["Sr", 0.8235, 0.9517, 0.9372], ["Ga", 0.3288, 0.882, 0.781], ["O", 0.3426, 0.1774, 0.9676], ["Ga", 0.2192, 0.2609, 0.8218], ["O", 0.2706, 0.6872, 0.7776], ["Ga", 0.3238, 0.513, 0.9528], ["O", 0.1016, 0.0584, 0.8337], ["O", 0.6979, 0.554, 0.8586], ["Sr", 0.8843, 0.3737, 0.7514], ["O", 0.4829, 0.2865, 0.6698], ["Sr", 0.8478, 0.5266, 0.6], ["O", 0.0051, 0.5012, 0.5664], ["O", 0.2135, 0.2425, 0.6192], ["Ga", 0.6392, 0.4192, 0.6489], ["Sr", 0.9039, 0.7909, 0.6787], ["O", 0.8302, 0.6722, 0.5671], ["O", 0.3997, 0.3527, 0.8366], ["Sr", 0.6528, 0.5337, 0.9342], ["Sr", 0.2305, 0.8083, 0.6525], ["O", 0.4951, 0.9895, 0.5668], ["Sr", 0.9146, 0.1367, 0.8481], ["O", 0.7274, 0.662, 0.7289], ["O", 0.01, 0.0157, 0.5682], ["Sr", 0.5661, 0.7271, 0.7026], ["O", 0.3268, 0.6657, 0.5664], ["O", 0.0019, 0.6675, 0.7114], ["O", 0.8769, 0.138, 0.898], ["O", 0.3193, 0.6576, 0.9706], ["Sr", 0.3248, 0.4863, 0.7628], ["Sr", 0.0121, 0.7422, 0.9435], ["Sr", 0.5021, 0.2683, 0.8701], ["Sr", 0.8607, 0.4849, 0.8688], ["O", 0.7453, 0.336, 0.6362], ["O", 0.8348, 0.148, 0.9667], ["Sr", 0.5074, 0.1729, 0.9379], ["Ga", 0.1651, 0.6605, 0.5813], ["O", 0.6473, 0.8094, 0.5667], ["Sr", 0.4645, 0.8329, 0.9415], ["O", 0.6538, 0.3909, 0.7605]]}, "structure_after_r2scan": {"lattice_angstrom": [[9.228, 5.328, 0.0], [-9.228, 5.328, 0.0], [0.0, 0.0, 51.284]], "sites_fractional": [["Si", 0.9983, 0.4954, 0.5341], ["Si", 0.1649, 0.8315, 0.535], ["Si", 0.0028, 0.0033, 0.5359], ["Si", 0.1741, 0.3336, 0.5345], ["Si", 0.3341, 0.6686, 0.534], ["Si", 0.3318, 0.1631, 0.5351], ["Si", 0.5022, 0.5029, 0.5242], ["Si", 0.661, 0.8297, 0.5353], ["Si", 0.4978, 0.9972, 0.5354], ["Si", 0.6691, 0.3366, 0.5362], ["Si", 0.8343, 0.6672, 0.5361], ["Si", 0.8302, 0.1641, 0.5359], ["C", 0.1654, 0.6647, 0.5223], ["C", 0.3317, 0.9978, 0.5226], ["C", 0.1684, 0.1663, 0.522], ["C", 0.3348, 0.5033, 0.521], ["C", 0.499, 0.8326, 0.5219], ["C", 0.5003, 0.3331, 0.5223], ["C", 0.6703, 0.6687, 0.5216], ["C", 0.8314, 0.9974, 0.5235], ["C", 0.6649, 0.1678, 0.5232], ["C", 0.8339, 0.5006, 0.5229], ["C", 0.9997, 0.8337, 0.5232], ["C", 0.0019, 0.3307, 0.523], ["Si", 0.1664, 0.6669, 0.4854], ["Si", 0.3322, 0.999, 0.4858], ["Si", 0.166, 0.1654, 0.4856], ["Si", 0.3324, 0.5007, 0.4839], ["Si", 0.5, 0.834, 0.4854], ["Si", 0.5, 0.3318, 0.4845], ["Si", 0.6688, 0.6684, 0.4843], ["Si", 0.8328, 0.9998, 0.4862], ["Si", 0.6667, 0.167, 0.4861], ["Si", 0.8339, 0.5, 0.4858], ["Si", 0.0003, 0.8334, 0.486], ["Si", 0.9997, 0.3319, 0.4859], ["C", 0.1667, 0.5, 0.4731], ["C", 0.3333, 0.8333, 0.4731], ["C", 0.1667, 1.0, 0.4731], ["C", 0.3333, 0.3333, 0.4731], ["C", 0.5, 0.6667, 0.4731], ["C", 0.5, 0.1667, 0.4731], ["C", 0.6667, 0.5, 0.4731], ["C", 0.8333, 0.8333, 0.4731], ["C", 0.6667, 1.0, 0.4731], ["C", 0.8333, 0.3333, 0.4731], ["C", 0.0, 0.6667, 0.4731], ["C", 0.0, 0.1667, 0.4731], ["Si", 0.1667, 0.5, 0.4362], ["Si", 0.3333, 0.8333, 0.4362], ["Si", 0.1667, 1.0, 0.4362], ["Si", 0.3333, 0.3333, 0.4362], ["Si", 0.5, 0.6667, 0.4362], ["Si", 0.5, 0.1667, 0.4362], ["Si", 0.6667, 0.5, 0.4362], ["Si", 0.8333, 0.8333, 0.4362], ["Si", 0.6667, 1.0, 0.4362], ["Si", 0.8333, 0.3333, 0.4362], ["Si", 0.0, 0.6667, 0.4362], ["Si", 0.0, 0.1667, 0.4362], ["C", 0.1667, 0.6667, 0.4239], ["C", 0.3333, 0.0, 0.4239], ["C", 0.1667, 0.1667, 0.4239], ["C", 0.3333, 0.5, 0.4239], ["C", 0.5, 0.8333, 0.4239], ["C", 0.5, 0.3333, 0.4239], ["C", 0.6667, 0.6667, 0.4239], ["C", 0.8333, 0.0, 0.4239], ["C", 0.6667, 0.1667, 0.4239], ["C", 0.8333, 0.5, 0.4239], ["C", 0.0, 0.8333, 0.4239], ["C", 0.0, 0.3333, 0.4239], ["Si", 0.1667, 0.6667, 0.3871], ["Si", 0.3333, 0.0, 0.3871], ["Si", 0.1667, 0.1667, 0.3871], ["Si", 0.3333, 0.5, 0.3871], ["Si", 0.5, 0.8333, 0.3871], ["Si", 0.5, 0.3333, 0.3871], ["Si", 0.6667, 0.6667, 0.3871], ["Si", 0.8333, 0.0, 0.3871], ["Si", 0.6667, 0.1667, 0.3871], ["Si", 0.8333, 0.5, 0.3871], ["Si", 0.0, 0.8333, 0.3871], ["Si", 0.0, 0.3333, 0.3871], ["C", 1.0, 0.5, 0.3749], ["C", 0.1667, 0.8333, 0.3749], ["C", 0.0, 0.0, 0.3749], ["C", 0.1667, 0.3333, 0.3749], ["C", 0.3333, 0.6667, 0.3749], ["C", 0.3333, 0.1667, 0.3749], ["C", 0.5, 0.5, 0.3749], ["C", 0.6667, 0.8333, 0.3749], ["C", 0.5, 1.0, 0.3749], ["C", 0.6667, 0.3333, 0.3749], ["C", 0.8333, 0.6667, 0.3749], ["C", 0.8333, 0.1667, 0.3749], ["Si", 1.0, 0.5, 0.338], ["Si", 0.1667, 0.8333, 0.338], ["Si", 0.0, 0.0, 0.338], ["Si", 0.1667, 0.3333, 0.338], ["Si", 0.3333, 0.6667, 0.338], ["Si", 0.3333, 0.1667, 0.338], ["Si", 0.5, 0.5, 0.338], ["Si", 0.6667, 0.8333, 0.338], ["Si", 0.5, 1.0, 0.338], ["Si", 0.6667, 0.3333, 0.338], ["Si", 0.8333, 0.6667, 0.338], ["Si", 0.8333, 0.1667, 0.338], ["C", 0.1667, 0.6667, 0.3257], ["C", 0.3333, 0.0, 0.3257], ["C", 0.1667, 0.1667, 0.3257], ["C", 0.3333, 0.5, 0.3257], ["C", 0.5, 0.8333, 0.3257], ["C", 0.5, 0.3333, 0.3257], ["C", 0.6667, 0.6667, 0.3257], ["C", 0.8333, 0.0, 0.3257], ["C", 0.6667, 0.1667, 0.3257], ["C", 0.8333, 0.5, 0.3257], ["C", 0.0, 0.8333, 0.3257], ["C", 0.0, 0.3333, 0.3257], ["H", 0.1667, 0.6667, 0.3048], ["H", 0.3333, 0.0, 0.3048], ["H", 0.1667, 0.1667, 0.3048], ["H", 0.3333, 0.5, 0.3048], ["H", 0.5, 0.8333, 0.3048], ["H", 0.5, 0.3333, 0.3048], ["H", 0.6667, 0.6667, 0.3048], ["H", 0.8333, 0.0, 0.3048], ["H", 0.6667, 0.1667, 0.3048], ["H", 0.8333, 0.5, 0.3048], ["H", 0.0, 0.8333, 0.3048], ["H", 0.0, 0.3333, 0.3048], ["Si", 0.0008, 0.5093, 0.9993], ["Si", 0.1799, 0.8399, 0.9994], ["Si", 0.001, 0.9955, 0.9984], ["Si", 0.1621, 0.3317, 1.0], ["Si", 0.328, 0.6641, 0.0026], ["Si", 0.337, 0.1688, 0.9996], ["Si", 0.4963, 0.4989, 0.0001], ["Si", 0.6598, 0.8287, 0.9993], ["Si", 0.5035, 0.0073, 0.0013], ["Si", 0.6719, 0.3386, 0.9988], ["Si", 0.8294, 0.6671, 0.0003], ["Si", 0.8303, 0.1601, 0.9986], ["C", 0.1663, 0.669, 0.0133], ["C", 0.337, 0.0056, 0.0132], ["C", 0.1658, 0.1663, 0.011], ["C", 0.3299, 0.4965, 0.0127], ["C", 0.4973, 0.834, 0.0124], ["C", 0.5025, 0.3358, 0.0116], ["C", 0.6619, 0.6652, 0.0123], ["C", 0.8323, 0.9951, 0.0112], ["C", 0.6715, 0.1714, 0.0123], ["C", 0.8335, 0.503, 0.0124], ["C", 0.0035, 0.8325, 0.0112], ["C", 0.9972, 0.3344, 0.0106], ["Si", 0.166, 0.6673, 0.0494], ["Si", 0.3337, 0.001, 0.0493], ["Si", 0.1662, 0.1663, 0.0485], ["Si", 0.3326, 0.4987, 0.0494], ["Si", 0.4998, 0.8338, 0.0491], ["Si", 0.501, 0.3338, 0.0487], ["Si", 0.6657, 0.6662, 0.049], ["Si", 0.8331, 0.9987, 0.0484], ["Si", 0.6681, 0.1682, 0.0488], ["Si", 0.8333, 0.5002, 0.0489], ["Si", 0.001, 0.8332, 0.0484], ["Si", 0.999, 0.3335, 0.0484], ["C", 0.1667, 0.5, 0.0613], ["C", 0.3333, 0.8333, 0.0613], ["C", 0.1667, 1.0, 0.0613], ["C", 0.3333, 0.3333, 0.0613], ["C", 0.5, 0.6667, 0.0613], ["C", 0.5, 0.1667, 0.0613], ["C", 0.6667, 0.5, 0.0613], ["C", 0.8333, 0.8333, 0.0613], ["C", 0.6667, 1.0, 0.0613], ["C", 0.8333, 0.3333, 0.0613], ["C", 0.0, 0.6667, 0.0613], ["C", 0.0, 0.1667, 0.0613], ["Si", 0.1667, 0.5, 0.0982], ["Si", 0.3333, 0.8333, 0.0982], ["Si", 0.1667, 1.0, 0.0982], ["Si", 0.3333, 0.3333, 0.0982], ["Si", 0.5, 0.6667, 0.0982], ["Si", 0.5, 0.1667, 0.0982], ["Si", 0.6667, 0.5, 0.0982], ["Si", 0.8333, 0.8333, 0.0982], ["Si", 0.6667, 1.0, 0.0982], ["Si", 0.8333, 0.3333, 0.0982], ["Si", 0.0, 0.6667, 0.0982], ["Si", 0.0, 0.1667, 0.0982], ["C", 0.1667, 0.6667, 0.1105], ["C", 0.3333, 0.0, 0.1105], ["C", 0.1667, 0.1667, 0.1105], ["C", 0.3333, 0.5, 0.1105], ["C", 0.5, 0.8333, 0.1105], ["C", 0.5, 0.3333, 0.1105], ["C", 0.6667, 0.6667, 0.1105], ["C", 0.8333, 0.0, 0.1105], ["C", 0.6667, 0.1667, 0.1105], ["C", 0.8333, 0.5, 0.1105], ["C", 0.0, 0.8333, 0.1105], ["C", 0.0, 0.3333, 0.1105], ["Si", 0.1667, 0.6667, 0.1473], ["Si", 0.3333, 0.0, 0.1473], ["Si", 0.1667, 0.1667, 0.1473], ["Si", 0.3333, 0.5, 0.1473], ["Si", 0.5, 0.8333, 0.1473], ["Si", 0.5, 0.3333, 0.1473], ["Si", 0.6667, 0.6667, 0.1473], ["Si", 0.8333, 0.0, 0.1473], ["Si", 0.6667, 0.1667, 0.1473], ["Si", 0.8333, 0.5, 0.1473], ["Si", 0.0, 0.8333, 0.1473], ["Si", 0.0, 0.3333, 0.1473], ["C", 1.0, 0.5, 0.1595], ["C", 0.1667, 0.8333, 0.1595], ["C", 0.0, 0.0, 0.1595], ["C", 0.1667, 0.3333, 0.1595], ["C", 0.3333, 0.6667, 0.1595], ["C", 0.3333, 0.1667, 0.1595], ["C", 0.5, 0.5, 0.1595], ["C", 0.6667, 0.8333, 0.1595], ["C", 0.5, 1.0, 0.1595], ["C", 0.6667, 0.3333, 0.1595], ["C", 0.8333, 0.6667, 0.1595], ["C", 0.8333, 0.1667, 0.1595], ["Si", 1.0, 0.5, 0.1964], ["Si", 0.1667, 0.8333, 0.1964], ["Si", 0.0, 0.0, 0.1964], ["Si", 0.1667, 0.3333, 0.1964], ["Si", 0.3333, 0.6667, 0.1964], ["Si", 0.3333, 0.1667, 0.1964], ["Si", 0.5, 0.5, 0.1964], ["Si", 0.6667, 0.8333, 0.1964], ["Si", 0.5, 1.0, 0.1964], ["Si", 0.6667, 0.3333, 0.1964], ["Si", 0.8333, 0.6667, 0.1964], ["Si", 0.8333, 0.1667, 0.1964], ["C", 0.1667, 0.6667, 0.2087], ["C", 0.3333, 0.0, 0.2087], ["C", 0.1667, 0.1667, 0.2087], ["C", 0.3333, 0.5, 0.2087], ["C", 0.5, 0.8333, 0.2087], ["C", 0.5, 0.3333, 0.2087], ["C", 0.6667, 0.6667, 0.2087], ["C", 0.8333, 0.0, 0.2087], ["C", 0.6667, 0.1667, 0.2087], ["C", 0.8333, 0.5, 0.2087], ["C", 0.0, 0.8333, 0.2087], ["C", 0.0, 0.3333, 0.2087], ["H", 0.1667, 0.6667, 0.2295], ["H", 0.3333, 0.0, 0.2295], ["H", 0.1667, 0.1667, 0.2295], ["H", 0.3333, 0.5, 0.2295], ["H", 0.5, 0.8333, 0.2295], ["H", 0.5, 0.3333, 0.2295], ["H", 0.6667, 0.6667, 0.2295], ["H", 0.8333, 0.0, 0.2295], ["H", 0.6667, 0.1667, 0.2295], ["H", 0.8333, 0.5, 0.2295], ["H", 0.0, 0.8333, 0.2295], ["H", 0.0, 0.3333, 0.2295], ["O", 0.5421, 0.4439, 0.6239], ["O", 0.2401, 0.1809, 0.7887], ["Sr", 0.4617, 0.4158, 0.5807], ["O", 0.5167, 0.9613, 0.7956], ["Sr", 0.5986, 0.363, 0.7114], ["O", 0.1239, 0.6131, 0.615], ["O", 0.4952, 0.7692, 0.7359], ["Ga", 0.928, 0.7025, 0.7318], ["O", 0.6643, 0.3528, 0.5679], ["O", 0.3051, 0.9254, 0.7563], ["Sr", 0.1878, 0.1662, 0.9391], ["O", 0.003, 0.8492, 0.6367], ["O", 0.7445, 0.171, 0.8574], ["O", 0.5835, 0.5691, 0.7835], ["Sr", 0.8744, 0.7592, 0.8673], ["O", 0.3657, 0.3449, 0.7227], ["O", 0.4036, 0.9642, 0.6252], ["Sr", 0.3128, 0.3435, 0.6526], ["O", 0.3917, 0.2769, 0.9057], ["Ga", 0.7062, 0.5359, 0.7644], ["Sr", 0.9335, 0.0448, 0.6497], ["O", 0.5627, 0.9673, 0.9028], ["O", 0.162, 0.3376, 0.966], ["Sr", 0.0914, 0.9184, 0.778], ["Sr", 0.5704, 0.5748, 0.8311], ["O", 0.7441, 0.8473, 0.8367], ["Ga", 0.2147, 0.3628, 0.7075], ["O", 0.0885, 0.6994, 0.8602], ["O", 0.1119, 0.1913, 0.6878], ["Sr", 0.8316, 0.8654, 0.5949], ["O", 0.8472, 0.7504, 0.9118], ["O", 0.8139, 0.6686, 0.9689], ["O", 0.1138, 0.3904, 0.734], ["O", 0.3874, 0.6451, 0.8539], ["Sr", 0.5484, 0.01, 0.7324], ["O", 0.0041, 0.5311, 0.9678], ["O", 0.2137, 0.8516, 0.9683], ["Sr", 0.9326, 0.3369, 0.9415], ["O", 0.74, 0.2996, 0.9063], ["O", 0.7403, 0.2308, 0.7054], ["Sr", 0.2046, 0.0202, 0.5996], ["O", 0.7323, 0.9981, 0.6214], ["O", 0.6368, 0.8132, 0.9676], ["O", 0.3716, 0.9664, 0.858], ["Sr", 0.3131, 0.4136, 0.881], ["O", 0.7647, 0.8828, 0.6848], ["Ga", 0.1957, 0.8821, 0.8424], ["O", 0.3565, 0.913, 0.6921], ["O", 0.7779, 0.0668, 0.7545], ["Sr", 0.4916, 0.8268, 0.5993], ["O", 0.8253, 0.1661, 0.5673], ["Sr", 0.2568, 0.068, 0.7058], ["Sr", 0.635, 0.8323, 0.7758], ["Sr", 0.5647, 0.9234, 0.8408], ["O", 0.3498, 0.1754, 0.5663], ["O", 0.0185, 0.9006, 0.7275], ["O", 0.3076, 0.5494, 0.9185], ["Sr", 0.0297, 0.2825, 0.5939], ["Sr", 0.9026, 0.048, 0.7181], ["O", 0.4755, 0.4951, 0.9671], ["Ga", 0.7348, 0.1309, 0.894], ["Sr", 0.4757, 0.1799, 0.7934], ["O", 0.197, 0.8186, 0.8087], ["O", 0.7272, 0.5061, 0.6736], ["Sr", 0.188, 0.5685, 0.8255], ["O", 0.1469, 0.3099, 0.8372], ["O", 0.2136, 0.3553, 0.5651], ["O", 0.6816, 0.3517, 0.9667], ["O", 0.0091, 0.9886, 0.9662], ["Sr", 0.9031, 0.4149, 0.6772], ["O", 0.911, 0.6497, 0.7669], ["Sr", 0.5665, 0.0597, 0.662], ["Sr", 0.3263, 0.7607, 0.887], ["Sr", 0.2454, 0.6866, 0.7216], ["O", 0.1596, 0.8161, 0.5675], ["O", 0.5169, 0.0232, 0.97], ["O", 0.2932, 0.5242, 0.6858], ["Sr", 0.64, 0.1565, 0.5964], ["Sr", 0.8181, 0.937, 0.9381], ["Ga", 0.333, 0.8277, 0.7841], ["O", 0.3459, 0.1747, 0.9679], ["Ga", 0.2286, 0.2016, 0.8246], ["O", 0.3019, 0.6408, 0.7842], ["Ga", 0.3203, 0.5049, 0.9532], ["O", 0.1152, 0.0061, 0.8395], ["O", 0.7088, 0.5076, 0.8586], ["Sr", 0.8705, 0.3184, 0.749], ["O", 0.4611, 0.2346, 0.6699], ["Sr", 0.8483, 0.5283, 0.6003], ["O", 0.0012, 0.4955, 0.5667], ["O", 0.1419, 0.1952, 0.6231], ["Ga", 0.6122, 0.3728, 0.6489], ["Sr", 0.8846, 0.7494, 0.6771], ["O", 0.821, 0.668, 0.5676], ["O", 0.42, 0.2956, 0.8341], ["Sr", 0.6565, 0.5276, 0.9369], ["Sr", 0.2073, 0.798, 0.6489], ["O", 0.4903, 0.9824, 0.5665], ["Sr", 0.9297, 0.0925, 0.8529], ["O", 0.7223, 0.6132, 0.7292], ["O", 0.0166, 0.0147, 0.5674], ["Sr", 0.555, 0.6692, 0.7021], ["O", 0.3231, 0.6591, 0.5664], ["O", 0.9958, 0.6264, 0.7068], ["O", 0.9104, 0.1383, 0.9008], ["O", 0.3102, 0.6448, 0.9709], ["Sr", 0.322, 0.4289, 0.7657], ["Sr", 0.0129, 0.7361, 0.9446], ["Sr", 0.5122, 0.2274, 0.8712], ["Sr", 0.8719, 0.4397, 0.8689], ["O", 0.7429, 0.318, 0.6364], ["O", 0.8293, 0.1425, 0.9669], ["Sr", 0.5195, 0.1752, 0.9394], ["Ga", 0.1632, 0.6563, 0.5808], ["O", 0.6394, 0.7998, 0.5664], ["Sr", 0.4564, 0.8346, 0.9456], ["O", 0.6502, 0.341, 0.7607]]}, "definitions": "The barrier for holes is the channel's valence edge less the insulator's, and that for electrons is the insulator's conduction edge less the channel's. By our own rule, the glass's valence edge passes over one filled level for every 20 anions, which in oxides usually puts it 0.2 to 0.7 eV under the highest, and with nitrogen can put it further. Its conduction edge passes over up to as many empty levels that are spread over fewer than ten atoms.", "run_times": ["r²SCAN and HSE06 on the channel's crystal (8 atoms): 8 s on 16 vCPUs (Intel Xeon).", "melt, quench and vibrations of the glass with PET-MAD, 6 runs (105 atoms): 893 to 1,102 s each on 4 vCPUs (Intel Xeon).", "r²SCAN relaxation of the glass in the DFT code, 6 runs (105 atoms): 218 to 1,026 s each on 16 vCPUs (AMD EPYC, Intel Xeon).", "levels of the glass in the DFT code, once with HSE06 and twice with dielectric-dependent PBE0, 6 runs (105 atoms): 421 to 1,107 s each on 16 vCPUs (AMD EPYC, Intel Xeon).", "melt and quench of the insulator on the channel with PET-MAD, 10 runs (285 atoms): 1,102 to 1,656 s each on 16 vCPUs (AMD EPYC).", "r²SCAN relaxation of the stack in the DFT code, 10 runs (381 atoms): 275 to 847 s each on 16 vCPUs (AMD EPYC, Intel Xeon)."]}